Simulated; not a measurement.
{"formula": "Co2TaIn", "space_group": "Fm-3m", "property": "relaxed structure and formation energy", "method": {"name": "r²SCAN", "program": "dft", "known_error": "On magnetic metals in our tests, it missed measured formation enthalpies by 0.08 eV per atom and volumes by 2% on average. Its competing phases and elements may have used any of our builds. Put on one zero, their energies agreed within 0.13 meV per atom in nine of ten, but about one magnetic run in fifty ended in another state."}, "notes": ["A learned potential took the relaxation's first steps, and DFT finished it. No distortion of lower symmetry was looked for, except any that an order of spins or orbitals brings, so the crystal may be unstable against one.", "The values with spin–orbit coupling rest on a further run, with no atom moved and the spins started along c. All the others leave it out.", "The hull is built from a list of measured and predicted phases of these elements, in the same method. Most of those were relaxed by a learned potential and then loosely by DFT, which in a few left the potential's cell as it was.", "In our tests the cohesive energies of 22 transition metals missed by 0.4 eV per atom on average, and a compound carries its elements' errors in proportion.", "The states at the Fermi level are averaged over about 0.1 eV.", "Our list of phases has no other structure of this formula, so none was compared.", "r²SCAN puts the magnetic metals Cr, Fe and Co too low in energy beside many of their compounds, so one that has been made can seem unstable, most of all where that element is among its competing phases. In our tests, the formation energies of CoSb, Co₂P, Zr₂Co, HfCo₂, FeGe, FeSi and Cr₃Si lay about 0.1 to 0.2 eV per atom above measured ones, but those of Pt's alloys with Cr or Fe (CrPt₃, FePt, FePt₃ and Fe₃Pt) lay about as far below.", "r²SCAN can give a metal moments that are too large, or that the real one lacks, and can choose the wrong order."], "structure": {"cell": {"a": 6.123}, "sites": [["Co", "8c", 0.25, 0.25, 0.25], ["Ta", "4a", 0, 0, 0], ["In", "4b", 0.5, 0.5, 0.5]], "relaxed_in": "r²SCAN", "before_relaxation": {"source": "a calculated one from the Alexandria database", "space_group": "Fm-3m", "cell": {"a": 6.161}, "sites": [["Co", "8c", 0.25, 0.25, 0.25], ["Ta", "4a", 0, 0, 0], ["In", "4b", 0.5, 0.5, 0.5]]}}, "values": {"formation_energy_eV_per_atom": -0.143, "energy_above_hull_meV_per_atom": 0, "cohesive_energy_eV_per_atom": 5.1, "band_gap_eV": 0.0, "states_at_fermi_level_per_eV_per_atom": 0.19, "unenhanced_sommerfeld_coefficient_mJ_per_K2_per_mol_of_atoms": 0.46, "density_g_per_cm3": 11.97, "volume_Å3_per_atom": 14.35, "magnetic_order": "ferromagnetic", "kind_of_order_is_decided_in_this_method": true, "net_moment_μB_per_formula_unit": 2.0, "formation_energy_with_spin_orbit_eV_per_atom": -0.145, "band_gap_with_spin_orbit_eV": 0.0, "states_at_fermi_level_with_spin_orbit_per_eV_per_atom": 0.2, "dimensions_of_bonding": 3, "is_polar": false, "nearest_neighbours_Å": {"Co–In": 2.65, "Co–Ta": 2.65}, "neighbours": {"Co": "4 In at 2.65 Å, 4 Ta at 2.65 Å and 6 Co at 3.06 Å", "Ta": "8 Co at 2.65 Å and 6 In at 3.06 Å", "In": "8 Co at 2.65 Å and 6 Ta at 3.06 Å"}, "lowest_mixture_of_other_formulas": [{"formula": "TaCo", "space_group": "Pm-3m", "share_of_atoms": 0.5, "formation_energy_eV_per_atom": -0.207, "structure_is_from": "the Materials Project"}, {"formula": "CoIn3", "space_group": "P4_2/mnm", "share_of_atoms": 0.333, "formation_energy_eV_per_atom": -0.011, "structure_is_from": "the Materials Project"}, {"formula": "Co", "share_of_atoms": 0.167}], "energy_above_that_mixture_meV_per_atom": -36}, "notes_on_the_results": {"notes": ["The formation energy is relative to ferromagnetic fcc Co (lower in r²SCAN than its usual form), bcc Ta and tetragonal In.", "The relaxed crystal is itself among the listed phases, one built by analogy with a form of Co₂TaAl.", "Its electrons could fill whole bands, but these overlap the next by at least 1.25 eV."]}, "run_times": {"relaxation_and_ground_state": ["The learned potential PET-OMat, first guess at the structure, which DFT may not use (4 atoms): 6 s on 4 vCPUs (AMD EPYC).", "r²SCAN single point, 10 runs: from 6 s (4 atoms, 9×9×9 k-mesh, light settings) to 51 s (8 atoms, 768 k-points, spin-polarised) on 4 vCPUs (Intel Xeon), summing to 2.9 min.", "r²SCAN single point, 2 runs (16 atoms, spin-polarised): 26 s (256 k-points, light settings) and 33 s (384 k-points) on 16 vCPUs (Intel Xeon).", "r²SCAN relaxation (4 atoms, 9×9×9 k-mesh, spin-polarised, 4 steps): 15 s on 4 vCPUs (Intel Xeon).", "r²SCAN relaxation, 4 runs (spin-polarised): from 7 s (4 atoms, 15×15×15 k-mesh, 2 steps) to 51 s (16 atoms, 243 k-points, 6 steps) on 16 vCPUs (Intel Xeon), summing to 99 s.", "r²SCAN single point with band energies, 2 runs (4 atoms, 15×15×15 k-mesh, spin-polarised): 19 s (bands at 11 k-points) and 23 s (bands at 132 k-points) on 4 vCPUs (Intel Xeon).", "r²SCAN single point with density of states (4 atoms, 13×13×13 k-mesh, spin-polarised): 19 s on 4 vCPUs (Intel Xeon).", "r²SCAN+SOC single point with density of states (4 atoms, 13×13×13 k-mesh): 19 s on 16 vCPUs (Intel Xeon).", "Together these used 64 vCPU-minutes."]}}